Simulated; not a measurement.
{"compound": "VF5", "formula": "F5V", "g_per_mol": 145.9, "ligands_with_charges_guessed_from_their_bond_lengths": {"F": "[F-]"}, "crystal": "The start is a measured structure (Edwards and Jones, 1969, Journal of the Chemical Society A: Inorganic, Physical, Theoretical (1966-1971) 1969 1651; COD 1533109). As it's used here, it's in Pnma and is made of endless chains, with 8 F5V in a primitive cell.", "method": "Plane-wave PAW DFT in VASP 6.6.1, at 520 eV, without spin–orbit coupling. rev-vdW-DF2 relaxed the crystal, with its cell and in its starting symmetry unless a mode at Γ proved clearly unstable, and the free molecule. r²SCAN-D4, r²SCAN+rVV10 and, in all but the dearest crystals, PBE0-D4 are single points on those structures. The compound is taken to stay this crystal and to evaporate whole: melting, other crystal forms, the loss of a ligand and decomposition weren't calculated, so a value doesn't show that it can be sublimed. Each molecule is in a cube that keeps it over 9 Å from its images, with a dipole correction. The crystal's k-mesh is 3×2×1 for its energies, in a primitive cell of 5.4×7.5×16.6 Å. PBE0's exact exchange is cut off at 7 Å in both phases. No other size of molecule was tried in the vapour. Every method shares rev-vdW-DF2's harmonic vibrations. The crystal has no thermal expansion or disorder, which overstates the entropy of sublimation and the pressure. The gas is ideal, with one conformer and any mirror image. Above its melting point the real pressure is the liquid's, which is lower. The vibrations come from finite differences, of 0.007 Å in the gas and 0.007 Å in the crystal, in a cell of 192 atoms at one k-point, with Phonopy and no dipole–dipole correction. Imaginary modes count as real, and none as under 8 cm⁻¹.", "known_errors": ["In a check against measurements, rev-vdW-DF2 met our marks for enthalpies and temperatures, but missed our mark for changes between like compounds. They're mostly halides, carbonyls, cyclopentadienyls and β-diketonates, with no amide or alkoxide. Some vibrations, single points and gases' shapes were redone after its first scores.", "On 69 measured crystals the enthalpy's mean error was 13% in rev-vdW-DF2, 13% in r²SCAN-D4, 19% in r²SCAN+rVV10 and 11% in PBE0-D4, with biases of +8%, +3%, +17% and +3%. Part of that is the measurements', as two of one compound differ by 13% on average, in the 39 that have several. In rev-vdW-DF2 the change between 92 like pairs was off by 14 kJ/mol (81% of its mean size), with the right sign in 40 of the 53 changes of 10 kJ/mol or more.", "On 29, the kelvins at which a measured pressure is reached were off by 8%, 12%, 8% and 12%, in that order of methods, and the pressures by a mean 1.0, 1.6, 1.0 and 1.7 powers of ten. For the 16 metal-organics, hypothetical packings included, log10 of the calculated pressure over the measured one averaged +1.2, +1.9, +0.1 and +2.4, and 9 M(acac)3's entropies of sublimation were 12 to 20% too high, which r²SCAN+rVV10's high enthalpies offset.", "Hypothetical packings were off by 24% in 25 enthalpies and 15% in 6 temperatures, in rev-vdW-DF2. The worst temperature, ZrBr4's, was off by -44%.", "A second DFT program, our DFT code, repeated 44 early crystals' static energies on the same structures. It differed by a mean 1.5% in r²SCAN+rVV10, but was always lower in rev-vdW-DF2: by 4 to 7% for compounds with carbon, and by up to 18% for halides.", "In small crystals, 680 eV (six tested) or finer grids (five) moved the static energies by 0.6% at most. Another 3 Å on the least vacuum and the mesh's least repeat (eleven) moved them by up to 0.3%, or 2% in SbI3. A larger cell for the vibrations moved six crystals' entropies by up to 1.6%, and their lowest optical modes by up to 7%, but in 39 whose first cell had forces of over 0.04 eV/Å it moved the entropy by up to 6%, and in 17 of those a low mode by 10 to 58%. ", "For a random 30 early molecules of over 35 atoms, a longer search of the gas's shapes, from another seed, gained at most 0.6 kJ/mol (0.3% of the static energy). "], "spin": {"net_unpaired_electrons": "0", "about": "No other spin of the crystal's own molecule was calculated."}, "sublimation": [{"change": "VF5, crystal → VF5, gas", "static_energy_kJ_per_mol": {"rev-vdW-DF2": 40.5, "r²SCAN-D4": 54.0, "r²SCAN+rVV10": 65.3, "PBE0-D4": 37.9, "range": "27.4 kJ/mol, 55% of their mean size"}, "enthalpy_at_298_K_kJ_per_mol": {"rev-vdW-DF2": 36.1, "r²SCAN-D4": 49.6, "r²SCAN+rVV10": 60.9, "PBE0-D4": 33.5, "range": "27.4 kJ/mol, 61% of their mean size"}, "entropy_at_298_K_and_1_bar_J_per_mol_K": 176, "zero_point_change_kJ_per_mol": -2.8}, {"change": "2 VF5, crystal → V2F10 (the dimer), gas", "static_energy_kJ_per_mol": {"rev-vdW-DF2": 61.3, "r²SCAN-D4": 69.3, "r²SCAN+rVV10": 84.1, "PBE0-D4": 62.4, "range": "22.8 kJ/mol, 33% of their mean size"}, "enthalpy_at_298_K_kJ_per_mol": {"rev-vdW-DF2": 56.6, "r²SCAN-D4": 64.5, "r²SCAN+rVV10": 79.3, "PBE0-D4": 57.7, "range": "22.7 kJ/mol, 35% of their mean size"}, "entropy_at_298_K_and_1_bar_J_per_mol_K": 197, "zero_point_change_kJ_per_mol": -2.3}], "vapour_pressure_over_the_crystal": {"°C": [-175, -125, -75, 25], "log10_Pa": {"rev-vdW-DF2": [-5.7, 1.2, 4.6, 7.9], "r²SCAN-D4": [-12.9, -3.6, 1.0, 5.5], "r²SCAN+rVV10": [-18.9, -7.5, -1.9, 3.5], "PBE0-D4": [-4.3, 2.1, 5.3, 8.3], "range": [14.6, 9.6, 7.2, 4.8]}, "K_at_which_it_is_133_Pa_(1_Torr)": {"rev-vdW-DF2": 159, "r²SCAN-D4": 216, "r²SCAN+rVV10": 264, "PBE0-D4": 148, "range": "116 K, 59% of their mean size"}, "share_of_the_molecules_there": {"VF5": {"rev-vdW-DF2": 1.0, "r²SCAN-D4": 1.0, "r²SCAN+rVV10": 1.0, "PBE0-D4": 1.0}, "V2F10 (the dimer)": {"rev-vdW-DF2": 2.1e-06, "r²SCAN-D4": 0.0029, "r²SCAN+rVV10": 0.0027, "PBE0-D4": 3.4e-08}}}, "parts_of_the_first_static_energy_kJ_per_mol": {"the_D4_term_of_r²SCAN-D4": 16.3, "the_D4_term_of_PBE0-D4": 32.4}, "in_rev-vdW-DF2": {"crystal": {"density_g_per_cm3": 2.865, "lowest_optical_modes_at_Γ_cm-1": "9 18 18 21 26 26 26 29 30 30 36 38", "space_group": "Pnma", "hall_symbol": "-P 2ac 2n", "cell_Å_and_degrees": [7.488, 5.449, 16.583, 90.0, 90.0, 90.0], "fractional_sites": "V 0.8936 0.7500 0.6199; V 0.5442 0.2500 0.6428; F 0.7402 0.7500 0.5401; F 0.7307 0.5006 0.6660; F 0.9808 0.7500 0.7176; F 0.0253 0.5151 0.5836; F 0.6415 0.2500 0.5468; F 0.3950 0.4846 0.6252; F 0.5276 0.2500 0.7479"}, "gas": {"VF5": {"search": "The learned potential OrbMol-v2 relaxed 32 shaken starts, with its groups turned and its ligands swung about the metal. DFT relaxed the shape that it has in the crystal's start, and the potential's lowest. They ended within 0.3 kJ/mol.", "net_unpaired_electrons": 0, "ligand_atoms_at_bonding_distance": "V has 5 F", "dipole_D": 0.0, "symmetry_within_0.3_Å": {"symmetry_number": 6}, "lowest_modes_cm-1": "112 112 269 269 318 325 325 596 695 757 793 793", "structure_Å": "V 0.000 0.000 0.000; F 0.395 1.420 -0.904; F -1.380 -0.947 -0.436; F 0.985 -0.473 1.341; F 1.005 -0.968 -1.080; F -1.005 0.968 1.080"}, "V2F10 (the dimer)": {"search": "The learned potential OrbMol-v2 relaxed 56 shaken starts, with its groups turned and its ligands swung about the metal. DFT relaxed the shape that it has in the crystal's start, and the potential's lowest. The second ended lower, by 9.2 kJ/mol.", "net_unpaired_electrons": 0, "ligand_atoms_at_bonding_distance": "V has 6 F (×2)", "dipole_D": 0.0, "symmetry_within_0.3_Å": {"symmetry_number": 4}, "lowest_modes_cm-1": "15i 77 83 89 126 170 175 184 208 221 232 269", "structure_Å": "V 0.176 1.178 1.063; V -0.176 -1.178 -1.063; F -0.136 -0.091 2.229; F 1.619 1.705 1.844; F 0.445 2.160 -0.362; F -1.030 2.228 1.704; F 1.164 -0.230 0.061; F 0.136 0.091 -2.229; F -1.619 -1.705 -1.844; F 1.030 -2.228 -1.704; F -0.445 -2.160 0.362; F -1.164 0.230 -0.061"}}}, "run_times": ["rev-vdW-DF2 relaxation of a crystal and its cell in VASP (48 atoms): 742 s on 16 vCPUs (Intel Xeon).", "rev-vdW-DF2 force constants of a crystal by finite differences in VASP, 6 runs (192 atoms): 10,250 to 17,617 s each on 16 vCPUs (AMD EPYC, Intel Xeon).", "phonons and free energies from the force constants, in Phonopy, 2 runs (48 atoms): 2 s each on 4 vCPUs (AMD EPYC, Intel Xeon).", "single points on a crystal, up to r²SCAN+rVV10, in VASP (48 atoms): 232 s on 16 vCPUs (AMD EPYC).", "single points on a crystal, up to PBE0, in VASP (48 atoms): 4,473 s on 16 vCPUs (AMD EPYC).", "a search of a molecule's shapes, with the learned potential OrbMol-v2, 2 runs (6 to 12 atoms): 22 to 46 s each on 8 vCPUs (AMD EPYC).", "rev-vdW-DF2 relaxation of a molecule in VASP, 4 runs (6 to 12 atoms): 253 to 1,244 s each on 16 vCPUs (AMD EPYC, Intel Xeon).", "rev-vdW-DF2 force constants of a molecule by finite differences in VASP, 2 runs (6 to 12 atoms): 595 to 1,026 s each on 16 vCPUs (AMD EPYC, Intel Xeon).", "single points on a molecule, up to r²SCAN+rVV10, in VASP, 2 runs (6 to 12 atoms): 167 to 268 s each on 16 vCPUs (AMD EPYC, Intel Xeon).", "single points on a molecule, up to PBE0, in VASP, 2 runs (6 to 12 atoms): 134 to 172 s each on 16 vCPUs (AMD EPYC)."]}